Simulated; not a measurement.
{"material": "amorphous SiO₂/largely crystalline HfO₂ with an oxide layer of 75% Gd and 25% Li", "family": "dipole layers between amorphous silica and largely crystalline hafnia", "design": {"dopant": "Gd", "codopant": "Li", "share": 25}, "added_cations_1e14_per_cm2": {"Gd": 5.44, "Li": 1.81}, "method": "Learned potentials made this structure. NEP89 quenched the two films, and PET-MAD relaxed them, and then, with every mass set to 25 u, melted the middle of the stack at 5000 K, held it at 3200 K for 4.5 ps, cooled it to 1400 K in 9 ps and then to 100 K, and relaxed it. r²SCAN in VASP at 420 eV (PAW, Γ point, dipole correction) then relaxed it for up to 12 steps, towards 0.12 eV/Å. Atoms tagged 0 stayed where the potentials put them, and those tagged 2 moved as one body. A threshold shift is the vacuum step of a blank, which is the same stack with a layer of HfO₂, less this stack's. The learned potential is poor for open 4f shells, so it melted Y in place of Gd, and only the DFT relaxation tells the two apart. There Gd is trivalent, with its 4f electrons held in the core, so their levels are left out of the gap. Our DFT code has no PAW file of Eu, Gd or Yb with 4f in the core, so VASP calculated these cells. The undoped ones are our DFT code's.", "check_against_measurements": "This method missed its check: for six elements, differences between mean shifts were 0.32 V off, where 0.25 was allowed and predicting no change gives 0.44. That supports a large change's direction, and not its size. The other quantities are unchecked. Measured with Gd alone, in other stacks: about −0.35 V from a cap of unknown dose, though +0.11 V without the gate's silicon overlayer (Caraveo-Frescas et al., Applied Physics Letters, 2012). No measured shift was compared for Li.", "limits": "There is no silicon channel, gate metal or fixed charge, and the layer was put at the interface by hand. The potentials have no explicit long-range electrostatics. PET-MAD's energies favour large dipoles more than r²SCAN's do, so it probably exaggerates differences between layers. The slab's free faces can set its gap. The melt's height is fixed by an assumed volume for each oxide, which the added thickness mostly repeats.", "note": "This is one small glass. Its step scatters from glass to glass by 0.6 to 1.2 V, depending on the layer, so only the mean of many is a prediction. A state's shares are of its weight inside VASP's PAW spheres, and another division would give other shares.", "zero_of_the_shifts": "The blank only adds HfO₂ to HfO₂, which should shift nothing, yet its vacuum step lies 0.26 ± 0.05 V from that of the stack with no layer, for an unknown cause. So the zero of these shifts is unsure by about that much, and those from the blank were mostly more negative than the measured ones.", "threshold_shift_of_all_cells_V": {"mean": -0.629, "standard_error": 0.085, "cells": 126, "mean_from_the_stack_with_no_layer": -0.366}, "r2SCAN": {"vacuum_step_hafnia_less_silica_eV": -1.029, "slab_gap_eV": 3.588, "highest_filled_state_shares": {"Si": 0.0, "O": 0.93, "Hf": 0.02, "Li": 0.0, "Gd": 0.05}, "lowest_empty_state_shares": {"Si": 0.0, "O": 0.17, "Hf": 0.82, "Li": 0.0, "Gd": 0.01}, "threshold_shift_V": -0.364, "largest_force_left_eV_per_angstrom": 0.118, "dopants": {"Gd": {"effective_coordination_number": 5.22, "oxygen_bond_angstrom": 2.303, "share_of_its_oxygens_on_Si": 0.48, "share_of_its_oxygens_on_Hf": 0.48}, "Li": {"effective_coordination_number": 3.28, "oxygen_bond_angstrom": 2.001, "share_of_its_oxygens_on_Si": 0.14, "share_of_its_oxygens_on_Hf": 0.86}}, "Si_O_Si_bridges": 45, "oxygens_on_one_Si": 7, "O_O_bonds": 0}, "structure_from_the_learned_potentials": {"cell_angstrom": [10.5, 10.5, 29.0], "elements": "Si O O O O O O O O O Si Si O Si O O O O O Si O O Si Si Si O O Si O O O O O Si Si Si Si O O O Si O Si O O Si O Si O O O O O O O Si Si O O Si O Si Si O O Si O O O O O Si Hf Hf O Hf Hf O O O Hf O Hf O O O O O O O O O O O Hf Hf O O O O O O O O O O O Hf O O O Hf O Hf Hf O Hf O O Hf O Hf Hf O O Hf O O Hf O O Hf Hf O Hf O O O Hf O Hf O O Hf Li O O O O Gd Gd Li O Gd O Gd O O O O Gd Gd", "tags": "010010000000111110100001100110100011110101010110101010110010011000011110111212122212222222211122112221121221121212111212122211122111212111121221111111111111111111", "positions_angstrom": [[1.001, 0.464, 6.355], [1.064, 9.076, 9.702], [0.733, 9.462, 5.728], [10.414, 1.648, 6.014], [2.438, 7.378, 10.954], [9.079, 9.995, 8.692], [3.467, 5.588, 7.567], [7.79, 6.24, 5.367], [2.524, 7.428, 5.742], [0.857, 7.606, 7.68], [3.625, 1.691, 6.819], [9.263, 5.832, 5.95], [7.751, 0.882, 12.576], [2.478, 8.92, 10.456], [6.013, 2.794, 12.156], [8.402, 3.559, 12.25], [7.131, 6.021, 11.828], [1.061, 4.887, 7.916], [8.781, 8.039, 13.891], [0.24, 6.236, 8.31], [2.949, 3.075, 7.305], [9.174, 3.035, 8.046], [0.988, 7.881, 6.077], [8.383, 5.052, 11.453], [3.241, 4.56, 11.297], [4.939, 6.402, 5.419], [7.831, 2.153, 5.989], [0.795, 0.32, 12.049], [0.282, 6.402, 9.912], [4.55, 7.909, 7.499], [4.73, 1.367, 10.434], [6.599, 3.22, 8.046], [0.977, 0.293, 7.961], [2.572, 4.368, 8.18], [7.499, 2.223, 11.781], [0.097, 10.287, 9.216], [0.941, 6.466, 11.421], [7.51, 9.136, 10.58], [10.41, 6.859, 5.357], [5.385, 7.965, 12.215], [3.802, 6.824, 6.534], [7.763, 2.234, 10.178], [9.294, 2.764, 6.423], [8.184, 4.745, 9.861], [5.089, 1.95, 6.151], [5.661, 6.638, 11.339], [2.968, 4.222, 9.737], [7.906, 3.385, 9.024], [3.459, 3.13, 12.063], [3.947, 0.714, 8.052], [4.302, 0.878, 13.014], [9.305, 6.053, 7.574], [0.123, 0.704, 10.591], [6.349, 5.993, 7.529], [1.804, 5.092, 11.916], [4.631, 1.991, 11.905], [7.565, 9.588, 9.023], [6.233, 4.165, 5.592], [0.671, 7.447, 12.691], [6.339, 5.727, 5.922], [6.504, 0.295, 8.797], [4.859, 0.257, 9.276], [10.335, 8.406, 13.715], [2.498, 0.951, 5.907], [7.126, 8.416, 8.004], [6.422, 2.822, 6.46], [9.533, 4.225, 5.697], [9.864, 5.47, 11.968], [5.65, 6.981, 9.771], [4.514, 5.493, 11.605], [3.937, 9.457, 9.876], [5.906, 7.376, 8.234], [10.347, 3.96, 16.38], [8.997, 3.521, 19.388], [8.464, 1.59, 19.338], [8.806, 7.098, 23.214], [5.117, 8.143, 19.444], [1.803, 8.352, 21.63], [3.673, 9.638, 20.018], [1.806, 0.378, 21.825], [3.555, 9.764, 22.114], [5.305, 8.352, 21.632], [4.437, 8.84, 16.312], [0.058, 5.948, 23.638], [3.555, 3.142, 23.585], [8.806, 5.626, 21.828], [0.055, 8.388, 23.587], [5.304, 3.102, 21.628], [7.051, 3.14, 23.584], [7.055, 8.391, 23.589], [3.557, 0.701, 23.638], [6.652, 5.577, 15.844], [2.697, 8.579, 17.495], [4.613, 3.356, 15.18], [3.556, 4.513, 22.113], [0.055, 9.763, 22.116], [0.825, 7.22, 18.621], [3.295, 7.242, 15.334], [0.056, 3.14, 23.583], [7.054, 0.701, 23.643], [1.806, 3.103, 21.629], [10.367, 9.522, 19.946], [0.14, 4.621, 19.923], [3.556, 5.951, 23.641], [5.386, 9.644, 17.902], [8.804, 8.353, 21.632], [5.307, 0.377, 21.824], [10.172, 0.63, 18.547], [5.255, 1.618, 19.034], [5.304, 5.627, 21.825], [9.115, 3.479, 14.936], [7.055, 9.763, 22.118], [8.476, 4.336, 17.595], [1.807, 7.098, 23.212], [1.983, 5.615, 19.334], [3.347, 10.306, 15.316], [6.855, 0.562, 18.312], [8.804, 0.376, 21.829], [7.018, 9.57, 19.94], [5.306, 1.848, 23.212], [8.729, 9.902, 17.922], [8.805, 1.849, 23.214], [5.305, 7.098, 23.214], [7.054, 5.952, 23.638], [3.499, 4.334, 19.951], [5.254, 3.479, 19.515], [6.86, 7.057, 19.603], [0.056, 0.701, 23.639], [1.806, 1.85, 23.212], [3.308, 7.1, 19.714], [1.602, 0.224, 18.516], [1.891, 8.855, 19.365], [7.054, 4.514, 22.113], [10.423, 2.596, 17.97], [0.056, 4.514, 22.113], [7.116, 4.286, 19.918], [5.515, 4.302, 17.752], [5.596, 8.98, 14.671], [8.552, 8.346, 19.341], [1.808, 5.628, 21.822], [7.014, 5.904, 17.818], [3.551, 8.392, 23.584], [8.804, 3.102, 21.63], [1.508, 7.21, 16.484], [3.604, 0.606, 18.848], [1.126, 1.659, 12.874], [2.211, 9.93, 11.794], [7.031, 1.54, 16.683], [2.373, 5.389, 17.383], [0.086, 3.573, 13.252], [3.077, 1.92, 14.649], [8.83, 7.032, 15.696], [10.334, 9.865, 12.937], [3.857, 9.153, 13.415], [5.196, 7.102, 17.547], [6.892, 3.36, 15.649], [0.606, 8.421, 15.136], [1.319, 3.343, 15.1], [8.498, 7.234, 17.671], [0.014, 5.88, 16.016], [7.314, 9.205, 12.738], [4.341, 5.355, 16.142]]}, "structure_after_r2SCAN": {"cell_angstrom": [10.5, 10.5, 29.0], "elements": "Si O O O O O O O O O Si Si O Si O O O O O Si O O Si Si Si O O Si O O O O O Si Si Si Si O O O Si O Si O O Si O Si O O O O O O O Si Si O O Si O Si Si O O Si O O O O O Si Hf Hf O Hf Hf O O O Hf O Hf O O O O O O O O O O O Hf Hf O O O O O O O O O O O Hf O O O Hf O Hf Hf O Hf O O Hf O Hf Hf O O Hf O O Hf O O Hf Hf O Hf O O O Hf O Hf O O Hf Li O O O O Gd Gd Li O Gd O Gd O O O O Gd Gd", "tags": "010010000000111110100001100110100011110101010110101010110010011000011110111212122212222222211122112221121221121212111212122211122111212111121221111111111111111111", "positions_angstrom": [[1.001, 0.464, 6.355], [1.042, 9.114, 9.719], [0.733, 9.462, 5.728], [10.414, 1.648, 6.014], [2.457, 7.459, 10.945], [9.079, 9.995, 8.692], [3.467, 5.588, 7.567], [7.79, 6.24, 5.367], [2.524, 7.428, 5.742], [0.857, 7.606, 7.68], [3.625, 1.691, 6.819], [9.263, 5.832, 5.95], [7.803, 1.021, 12.616], [2.485, 8.996, 10.434], [6.048, 2.914, 12.04], [8.428, 3.668, 12.236], [7.131, 6.086, 11.819], [1.061, 4.887, 7.916], [8.894, 8.212, 13.927], [0.24, 6.236, 8.31], [2.949, 3.075, 7.305], [9.174, 3.035, 8.046], [0.988, 7.881, 6.077], [8.389, 5.143, 11.417], [3.248, 4.638, 11.28], [4.939, 6.402, 5.419], [7.831, 2.153, 5.989], [0.821, 0.464, 11.956], [0.32, 6.454, 9.891], [4.55, 7.909, 7.499], [4.73, 1.497, 10.329], [6.599, 3.22, 8.046], [0.977, 0.293, 7.961], [2.572, 4.368, 8.18], [7.548, 2.322, 11.776], [0.084, 10.322, 9.206], [0.949, 6.57, 11.401], [7.491, 9.171, 10.583], [10.41, 6.859, 5.357], [5.371, 8.011, 12.235], [3.802, 6.824, 6.534], [7.826, 2.243, 10.179], [9.294, 2.764, 6.423], [8.164, 4.769, 9.84], [5.089, 1.95, 6.151], [5.666, 6.712, 11.342], [2.952, 4.244, 9.741], [7.906, 3.385, 9.024], [3.496, 3.218, 12.058], [3.947, 0.714, 8.052], [4.385, 0.974, 12.902], [9.305, 6.053, 7.574], [0.164, 0.84, 10.496], [6.349, 5.993, 7.529], [1.823, 5.193, 11.905], [4.681, 2.089, 11.808], [7.565, 9.588, 9.023], [6.233, 4.165, 5.592], [0.698, 7.568, 12.657], [6.339, 5.727, 5.922], [6.504, 0.295, 8.797], [4.878, 0.294, 9.266], [10.416, 8.614, 13.633], [2.498, 0.951, 5.907], [7.126, 8.416, 8.004], [6.422, 2.822, 6.46], [9.533, 4.225, 5.697], [9.863, 5.612, 11.907], [5.646, 7.017, 9.769], [4.52, 5.56, 11.577], [3.965, 9.51, 9.895], [5.906, 7.376, 8.234], [10.569, 4.406, 16.236], [9.185, 3.983, 19.172], [8.627, 2.066, 19.087], [8.99, 7.63, 22.955], [5.28, 8.616, 19.252], [1.987, 8.884, 21.37], [3.848, 10.143, 19.767], [1.99, 0.909, 21.565], [3.739, 10.296, 21.854], [5.489, 8.884, 21.372], [4.658, 9.233, 16.179], [0.242, 6.48, 23.378], [3.739, 3.673, 23.325], [8.99, 6.157, 21.569], [0.239, 8.92, 23.327], [5.488, 3.633, 21.369], [7.235, 3.672, 23.325], [7.239, 8.922, 23.33], [3.741, 1.233, 23.379], [6.886, 6.064, 15.69], [2.911, 8.98, 17.312], [4.798, 3.734, 14.991], [3.74, 5.045, 21.854], [0.239, 10.294, 21.857], [1.008, 7.702, 18.429], [3.444, 7.67, 15.127], [0.24, 3.671, 23.323], [7.238, 1.232, 23.384], [1.99, 3.634, 21.369], [10.557, 10.042, 19.713], [0.312, 5.13, 19.694], [3.74, 6.482, 23.381], [5.594, 10.094, 17.719], [8.988, 8.884, 21.372], [5.491, 0.908, 21.565], [10.344, 1.082, 18.308], [5.442, 2.098, 18.78], [5.488, 6.159, 21.566], [9.314, 3.876, 14.842], [7.239, 10.295, 21.859], [8.674, 4.795, 17.403], [1.991, 7.629, 22.952], [2.161, 6.101, 19.142], [3.549, 10.655, 15.253], [7.042, 1.02, 18.114], [8.988, 0.908, 21.57], [7.227, 10.078, 19.725], [5.49, 2.38, 22.952], [8.906, 10.351, 17.708], [8.989, 2.38, 22.954], [5.489, 7.63, 22.955], [7.238, 6.483, 23.379], [3.704, 4.849, 19.705], [5.433, 3.942, 19.286], [7.031, 7.569, 19.414], [0.24, 1.232, 23.379], [1.99, 2.381, 22.952], [3.483, 7.593, 19.519], [1.761, 0.667, 18.199], [2.079, 9.344, 19.13], [7.238, 5.046, 21.854], [10.63, 3.07, 17.83], [0.24, 5.045, 21.853], [7.286, 4.796, 19.663], [5.723, 4.726, 17.52], [5.748, 9.277, 14.521], [8.731, 8.823, 19.123], [1.992, 6.159, 21.562], [7.18, 6.347, 17.689], [3.735, 8.923, 23.324], [8.988, 3.634, 21.37], [1.683, 7.638, 16.324], [3.805, 1.053, 18.51], [1.175, 1.777, 12.797], [2.222, 10.052, 11.731], [7.254, 1.933, 16.464], [2.553, 5.859, 17.198], [0.201, 3.739, 13.139], [3.261, 2.225, 14.517], [8.838, 7.177, 15.54], [10.301, 9.998, 12.753], [3.824, 9.25, 13.36], [5.372, 7.524, 17.387], [7.095, 3.788, 15.459], [0.853, 8.842, 14.932], [1.482, 3.664, 14.978], [8.684, 7.644, 17.517], [0.216, 6.31, 15.836], [7.338, 9.34, 12.809], [4.533, 5.77, 15.906]]}, "run_times": ["melt and quench of 2 cells with the learned potential PET-MAD, 64 runs (162 atoms): 2,185 to 7,418 s each on 4 vCPUs (AMD EPYC, Intel Xeon).", "r²SCAN relaxation in VASP, 126 runs (162 atoms): 1,263 to 5,955 s each on 16 vCPUs (AMD EPYC, Intel Xeon).", "HSE06 single point in VASP, 4 runs (162 atoms): 1,555 to 2,656 s each on 16 vCPUs (AMD EPYC)."]}